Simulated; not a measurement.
{"formula": "Rb2Cu2TiS4", "space_group": "P4_2/mcm", "property": "relaxed structure and ground state", "method": {"name": "optB88-vdW", "program": "VASP 6.6.1", "in_general": "The crystal is relaxed with density functional theory in VASP, a plane-wave PAW code, using optB88-vdW, a nonlocal van der Waals functional, with spin. DFT starts from a learned potential's guess (PET-MAD or PET-OMat) where that lies near the starting structure, and from the starting structure too where the guess goes far. A few collinear magnetic orders are tried wherever a moment survives, and the relaxation keeps the starting symmetry unless such an order lowers it. All this is at 0 K, for perfectly ordered crystals, without zero-point energy, spin–orbit coupling or a Hubbard U. VASP gives the energies, forces and stresses, and our own optimiser moves the atoms and the cell, with the stress corrected for the finite cutoff."}, "values": {"volume_Å3_per_atom": 22.97, "density_g_per_cm3": 3.81, "formation_energy_eV_per_atom": -1.187, "band_gap_eV": 1.63, "least_direct_gap_eV": 1.86, "magnetic_order": "none"}, "structure": {"cell": {"a": 5.604, "c": 13.164}, "sites": [["Rb", "4i", 0.2619, 0.2619, 0], ["Cu", "4e", 0, 0.5, 0.25], ["Ti", "2b", 0, 0, 0.25], ["S", "8o", 0.238, 0.238, 0.3482]], "relaxed_in": "optB88-vdW", "starting_structure": "a measured one from the Crystallography Open Database", "before_relaxation": {"space_group": "P4_2/mcm", "cell": {"a": 5.605, "c": 13.154}, "sites": [["Rb", "4i", 0.2631, 0.2631, 0], ["Cu", "4e", 0, 0.5, 0.25], ["Ti", "2b", 0, 0, 0.25], ["S", "8o", 0.2368, 0.2368, 0.348]]}}, "measured": ["Measured at 153 K: a = 5.605 Å and c = 13.154 Å (Huang and Ibers, Inorganic Chemistry, 2001; COD 4319681). The relaxed volume is the same. In the measured cell, the relaxed fractional coordinates put every atom within 0.01 Å of its measured place."], "notes_on_the_results": {"notes": ["Relaxed Rb₂Cu₂TiS₄: space group P4_2/mcm, 18 atoms in the primitive cell, 22.97 Å³ per atom, 3.81 g/cm³", "Neighbours: Rb has 8 S at 3.44 Å [RbS₈ cube]. Cu has 4 S at 2.37 Å and 2 Ti at 2.80 Å [CuS₄ tetrahedron, angles 103 to 114°]. Ti has 4 S at 2.29 Å and 4 Cu at 2.80 Å [TiS₄ tetrahedron]. S has 1 Ti at 2.29 Å, 2 Cu at 2.37 Å and 4 Rb at 3.44 Å. The shortest Rb–Rb distance is 3.77 Å, Rb–Cu 3.84 Å, Rb–Ti 3.89 Å and Cu–Cu 3.96 Å.", "Formation energy: −1.187 eV per atom, from bcc Rb (space group Im-3m), fcc Cu (space group Fm-3m), hcp Ti (space group P6_3/mmc) and orthorhombic S₈ (space group Fddd).", "Magnetism: no moments survive from a start with parallel spins.", "Band gap (optB88-vdW): 1.63 eV, indirect, from M to Γ. The least direct gap is 1.86 eV, at X."]}, "run_times": {"this_calculation": ["VASP, optB88-vdW single point, 2 runs (18 atoms): 1.7 min (16 k-points, spin-polarised, light settings) and 2.0 min (64 k-points) on 32 vCPUs (AMD EPYC).", "The learned potential PET-OMat, finite-difference Hessian to precondition DFT's relaxation (18 atoms): 10 s on 4 vCPUs (Intel Xeon).", "VASP, optB88-vdW relaxation (18 atoms, 16 k-points, 3 steps): 3.0 min on 32 vCPUs (AMD EPYC).", "VASP, optB88-vdW single point with band energies (18 atoms, 32 k-points, bands at 34 k-points): 3.3 min on 32 vCPUs (AMD EPYC).", "Together these used 5.4 vCPU-hours."]}}